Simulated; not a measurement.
{"formula": "Cu3AgAl2", "space_group": "C2/c", "property": "plasma frequency and Fermi velocity", "method": {"name": "r²SCAN", "program": "The DFT code and BoltzTraP2 26.3.1", "known_error": "In our tests on 28 metals, its plasma frequencies missed the measured ones by 13% in the median and were mostly too high, most of all in the magnets Fe and FeSn, at 1.7 and 2.6 times the measured."}, "notes": ["BoltzTraP2 interpolated the bands from 7550 irreducible k-points. The sums over the Fermi surface are at 300 K, without spin–orbit coupling. The plasma frequency is Drude's, unscreened. All electrons are taken to have one mean free path λ, which isn't calculated. Correlations that make electrons heavier are left out."], "values": {"plasma_frequency_eV": 6.37, "rms_fermi_velocity_1e5_m_per_s": 9.95, "resistivity_times_mean_free_path_1e-16_ohm_m2": 13.0, "lowest_plasma_frequency_eV": 5.25, "highest_plasma_frequency_eV": 7.11, "resistivity_times_mean_free_path_along_best_axis_1e-16_ohm_m2": 11.0, "resistivity_times_mean_free_path_along_worst_axis_1e-16_ohm_m2": 17.1}, "structure": {"cell": {"a": 5.244, "b": 7.718, "c": 8.328, "beta": 107.48}, "sites": [["Cu", "4e", 0, 0.1237, 0.25], ["Cu", "8f", 0.1597, 0.1245, 0.5684], ["Ag", "4e", 0, 0.6258, 0.25], ["Al", "8f", 0.173, 0.3748, 0.0978]], "relaxed_in": "r²SCAN", "starting_structure": "a calculated one from the Alexandria database"}, "ground_state": {"method": "r²SCAN", "program": "dft", "energy_above_hull_meV_per_atom": 90, "magnetic_order": "none"}, "notes_on_the_results": {"notes": ["The plasma frequency is 7.11 eV at 10° from a, 6.59 at 10° from the normal to the ab plane and 5.25 along b, with a root mean square of 6.37. On their own k-mesh, these sums have 0.21 states per eV and atom at the Fermi level.", "The resistivity times λ is 11.0 × 10⁻¹⁶ Ω m² at 14° from a, 12.1 at 14° from the normal to the ab plane and 17.1 along b, with a harmonic mean of 13.0.", "The remaining notes are on the crystal's structure and ground state.", "The crystal's structure is within 0.1 Å of space group Fddd."]}, "run_times": {"this_property": ["r²SCAN single point with band energies, 18 runs (12 atoms, 288 k-points): from 15 s (bands at 126 k-points) to 54 s (bands at 944 k-points) on 16 vCPUs, summing to 11 min.", "BoltzTraP2, band interpolation and Boltzmann transport, 4 runs (12 atoms, 6 bands): from 11 s (371 irreducible k-points) to 36 s (2,599 irreducible k-points) on 4 vCPUs (AMD EPYC), summing to 76 s.", "BoltzTraP2, band interpolation and Boltzmann transport (12 atoms, 6 bands, 7,550 irreducible k-points): 3.2 min on 32 vCPUs (AMD EPYC).", "Together these used 4.8 vCPU-hours."]}}